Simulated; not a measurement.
{"formula": "Ti2Mo3Si4", "space_group": "P2_1/c", "property": "plasma frequency and Fermi velocity", "method": {"name": "r²SCAN", "program": "The DFT code and BoltzTraP2 26.3.1", "known_error": "In our tests on 28 metals, its plasma frequencies missed the measured ones by 13% in the median and were mostly too high, most of all in the magnets Fe and FeSn, at 1.7 and 2.6 times the measured."}, "notes": ["BoltzTraP2 interpolated the bands from 4515 irreducible k-points. The sums over the Fermi surface are at 300 K, without spin–orbit coupling. The plasma frequency is Drude's, unscreened. All electrons are taken to have one mean free path λ, which isn't calculated. Correlations that make electrons heavier are left out."], "caution": "The crystal's structure or ground state is in some doubt; see the notes after the results.", "values": {"plasma_frequency_eV": 2.94, "rms_fermi_velocity_1e5_m_per_s": 2.69, "resistivity_times_mean_free_path_1e-16_ohm_m2": 16.2, "lowest_plasma_frequency_eV": 2.85, "highest_plasma_frequency_eV": 3.0, "resistivity_times_mean_free_path_along_best_axis_1e-16_ohm_m2": 15.4, "resistivity_times_mean_free_path_along_worst_axis_1e-16_ohm_m2": 17.1}, "structure": {"cell": {"a": 6.562, "b": 6.632, "c": 6.419, "beta": 109.15}, "sites": [["Ti", "4e", 0.3078, 0.1682, 0.4365], ["Mo", "2a", 0, 0, 0], ["Mo", "4e", 0.2565, 0.6681, 0.2516], ["Si", "4e", 0.0086, 0.1318, 0.632], ["Si", "4e", 0.4192, 0.5365, 0.6452]], "relaxed_in": "r²SCAN", "starting_structure": "a calculated one from the Alexandria database"}, "ground_state": {"method": "r²SCAN", "program": "dft", "energy_above_hull_meV_per_atom": 40, "magnetic_order": "none"}, "notes_on_the_results": {"notes": ["The plasma frequency is 3.00 eV at 8° from c, 2.97 along b and 2.85 at 8° from the normal to the bc plane, with a root mean square of 2.94. On their own k-mesh, these sums have 0.67 states per eV and atom at the Fermi level.", "The resistivity times λ is 15.4 × 10⁻¹⁶ Ω m² along b, 16.2 at 3° from c and 17.1 at 3° from the normal to the bc plane, with a harmonic mean of 16.2.", "The remaining notes are on the crystal's structure and ground state.", "Another structure of this formula, one built by analogy with a form of Lu₂Mo₃Si₄, in space group Pnma, lies 29 meV per atom below the crystal."]}, "run_times": {"this_property": ["r²SCAN single point with band energies, 13 runs (18 atoms, 180 k-points): from 18 s (bands at 320 k-points) to 1.8 min (bands at 1,129 k-points) on 16 vCPUs, summing to 12 min.", "BoltzTraP2, band interpolation and Boltzmann transport, 4 runs (18 atoms, 10 bands): from 3 s (90 irreducible k-points) to 13 s (1,661 irreducible k-points) on 4 vCPUs (AMD EPYC), summing to 22 s.", "BoltzTraP2, band interpolation and Boltzmann transport (18 atoms, 10 bands, 4,515 irreducible k-points): 47 s on 32 vCPUs (AMD EPYC).", "Together these used 3.5 vCPU-hours."]}}